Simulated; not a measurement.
{"series": "Hyperfine couplings: single H atoms in oxygen vacancies in amorphous In–Ga–Zn oxides with In:Ga = 1:1", "what_changes": "Zn's share of the cations, and the rate of cooling where the members' names differ in it", "about": "These values are gathered from the members' own records, and the series may have further members that aren't given here. A pair of members is compared in the methods that have both. The methods disagree on it if two put it in opposite orders, each by more than any stated margin, and it's otherwise too close to tell if one is within that margin. Signs are counted likewise. A percentage is null where the mean size is within the margin. Agreement between methods doesn't show that they're right.", "quantities": [{"quantity": "the mean over a film of the standard deviation of the whole ESR pattern at charge 0 (with one electron trapped on metals), in mT", "methods_and_checks": ["Plane-wave PAW DFT in VASP 6.6.1, with the potentials In_d, Ga_d_GW, Zn, O and H, at 450 eV, in a periodic amorphous cell of about 72 metal atoms, made self-consistent at the one k-point (¼, ¼, ¼). Each run begins with a rough one in PBEsol, which in a charged cell gives a BRMIX warning, as it starts from neutral atoms. Every run is a single point at a structure that r²SCAN relaxed in our DFT code, in a cell that a learned potential had quenched. A defect's structure is a minimum from a search about one site. It needn't be the lowest there, nor its charge the stable one. The cell has one defect for about 100 O, and a uniform background cancels any charge. Its O are matched to the perfect film's by the least movement, which also names any vacant site, and a distance from the defect is from the nearest of that site and its H. r²SCAN and LAK are meta-GGAs, and HSE06 is a screened hybrid. A hyperfine coupling, as ESR or ENDOR sees it, is between the cell's one unpaired electron and a nucleus, with the atoms at rest, scalar relativity and no spin–orbit coupling. It has an isotropic (Fermi contact) part and a dipolar one, and its principal values include both. The core's polarisation is included for O, and left out for the metals. The nuclear g-factors are 5.586 for ¹H, −0.758 for ¹⁷O, 1.231 for ¹¹⁵In, 1.344 for ⁶⁹Ga and 0.350 for ⁶⁷Zn, from PySCF's table. An atom's spin is that within its own sphere, so the atoms' spins add up to less than one, and H's small sphere holds only about 37% of a neutral H atom's. The spread is the share of the atoms over which the spin lies, by the participation ratio of their spins' sizes. The pattern's standard deviation is that in field of all the ESR lines together, resolved splittings included, from the couplings of all the cell's In, Ga and H, taken as those isotopes, over all directions, at a g of 2 and in a much greater field. It isn't one line's width, and where one nucleus gives most of it, ESR may see separate lines. In, Ga and Zn count as bonded to O within 2.65, 2.35 and 2.5 Å, and to H within 2.45, 2.2 and 2.25, and H to O within 1.3. Such a form is almost never the stable one, and many sites have none. Of about 2,100, 99% lay over the mean of the two neighbouring charges in HSE06, and a neutral H atom by 1.7 to 3.2 eV. In eight small radicals in r²SCAN, each element's largest principal values were on average within 3% of those of PySCF with all electrons. In another, whose spin lies in a p orbital of O, r²SCAN's isotropic part there was 50% too large, and HSE06's 4%. At a Zn with spin in its d shell, the core's term that is left out can exceed the isotropic coupling. In six defects' cells in r²SCAN, four k-points moved the largest isotropic coupling by at most 3%, though in three the gap closed, so a larger cell, which wasn't tried, might not hold the electron so. LAK's and HSE06's values are at r²SCAN's structure, and would differ at their own. No second code has repeated a film. Against the largest principal values at ten nuclei, of interstitial Zn in ZnSe, H in CaF₂, muonium in MgO and the radicals ZnH, GaO and InO, HSE06's median miss was 5%, with eight within 30%, which passes our bars of 15% and three quarters. r²SCAN's was 5%, and LAK's 6%. But the only Ga and In among them, in GaO and InO, were 46 and 68% too small in HSE06, 30 and 44% in r²SCAN, and 10 and 12% in LAK. We found no measured coupling of a vacancy, or in a film. Sites with no such form, which can be most of them, give no value. Two sites that lead to one form count once, and a quantity is over those that have it in all its methods. The methods share their atoms, so they can agree on a difference that is only the sample's scatter."], "members": [{"member": "In:Ga:Zn = 1:1:0, cooled at 10 K/ps", "note": "Over 12 values, with a standard error of about 83.5. In 5, the form is shallow in r²SCAN, and may ionise in a larger cell. In 2, the form is a separate and much higher structure. In 1, the form lies over another that a wider search found at its site.", "r²SCAN": 380.8, "LAK": 394.8, "HSE06": 400.5}, {"member": "In:Ga:Zn = 1:1:1, cooled at 10 K/ps", "note": "Over 34 values, with a standard error of about 41.7. In 13, the form lies over another that a wider search found at its site. In 4, the form relaxes to another structure in HSE06. In 24, the form is shallow in r²SCAN, and may ionise in a larger cell. In 5, the form is a separate and much higher structure. In 1, the form relaxes to another structure in HSE06, and ionises.", "r²SCAN": 314.1, "LAK": 324.6, "HSE06": 339.9}, {"member": "In:Ga:Zn = 1:1:2, cooled at 30 K/ps", "note": "Over 22 values, with a standard error of about 45.2. In 6, the form lies over another that a wider search found at its site. In 11, the form is shallow in r²SCAN, and may ionise in a larger cell. In 4, the form is a separate and much higher structure.", "r²SCAN": 276.7, "LAK": 286.4, "HSE06": 297.5}, {"member": "In:Ga:Zn = 1:1:4, cooled at 10 K/ps", "note": "Over 11 values, with a standard error of about 82.4. In 6, the form is shallow in r²SCAN, and may ionise in a larger cell. In 2, the form is a separate and much higher structure. In 2, the form lies over another that a wider search found at its site.", "r²SCAN": 226.3, "LAK": 239.9, "HSE06": 234.8}], "agreement": {"margin": 118.1, "all methods": {"on_each_member's_sign": {"agree": 4, "disagree": 0}, "on_each_pair's_order": {"agree": 1, "disagree": 0, "too_close_to_tell": 5}}, "LAK against r²SCAN": {"on_each_member's_sign": {"agree": 4, "disagree": 0}, "on_each_pair's_order": {"agree": 1, "disagree": 0, "too_close_to_tell": 5}, "mean_difference": 11.9, "mean_absolute_difference_as_percent_of_the_mean_size": 4.0, "mean_absolute_difference_in_changes_between_members_as_percent_of_their_mean_size": null}, "HSE06 against r²SCAN": {"on_each_member's_sign": {"agree": 4, "disagree": 0}, "on_each_pair's_order": {"agree": 1, "disagree": 0, "too_close_to_tell": 5}, "mean_difference": 18.7, "mean_absolute_difference_as_percent_of_the_mean_size": 6.2, "mean_absolute_difference_in_changes_between_members_as_percent_of_their_mean_size": null}}}, {"quantity": "the mean over a film of ¹H's isotropic coupling at an H that isn't a hydroxyl's at charge 0 (with one electron trapped on metals), in MHz", "methods_and_checks": ["Plane-wave PAW DFT in VASP 6.6.1, with the potentials In_d, Ga_d_GW, Zn, O and H, at 450 eV, in a periodic amorphous cell of about 72 metal atoms, made self-consistent at the one k-point (¼, ¼, ¼). Each run begins with a rough one in PBEsol, which in a charged cell gives a BRMIX warning, as it starts from neutral atoms. Every run is a single point at a structure that r²SCAN relaxed in our DFT code, in a cell that a learned potential had quenched. A defect's structure is a minimum from a search about one site. It needn't be the lowest there, nor its charge the stable one. The cell has one defect for about 100 O, and a uniform background cancels any charge. Its O are matched to the perfect film's by the least movement, which also names any vacant site, and a distance from the defect is from the nearest of that site and its H. r²SCAN and LAK are meta-GGAs, and HSE06 is a screened hybrid. A hyperfine coupling, as ESR or ENDOR sees it, is between the cell's one unpaired electron and a nucleus, with the atoms at rest, scalar relativity and no spin–orbit coupling. It has an isotropic (Fermi contact) part and a dipolar one, and its principal values include both. The core's polarisation is included for O, and left out for the metals. The nuclear g-factors are 5.586 for ¹H, −0.758 for ¹⁷O, 1.231 for ¹¹⁵In, 1.344 for ⁶⁹Ga and 0.350 for ⁶⁷Zn, from PySCF's table. An atom's spin is that within its own sphere, so the atoms' spins add up to less than one, and H's small sphere holds only about 37% of a neutral H atom's. The spread is the share of the atoms over which the spin lies, by the participation ratio of their spins' sizes. The pattern's standard deviation is that in field of all the ESR lines together, resolved splittings included, from the couplings of all the cell's In, Ga and H, taken as those isotopes, over all directions, at a g of 2 and in a much greater field. It isn't one line's width, and where one nucleus gives most of it, ESR may see separate lines. In, Ga and Zn count as bonded to O within 2.65, 2.35 and 2.5 Å, and to H within 2.45, 2.2 and 2.25, and H to O within 1.3. Such a form is almost never the stable one, and many sites have none. Of about 2,100, 99% lay over the mean of the two neighbouring charges in HSE06, and a neutral H atom by 1.7 to 3.2 eV. In eight small radicals in r²SCAN, each element's largest principal values were on average within 3% of those of PySCF with all electrons. In another, whose spin lies in a p orbital of O, r²SCAN's isotropic part there was 50% too large, and HSE06's 4%. At a Zn with spin in its d shell, the core's term that is left out can exceed the isotropic coupling. In six defects' cells in r²SCAN, four k-points moved the largest isotropic coupling by at most 3%, though in three the gap closed, so a larger cell, which wasn't tried, might not hold the electron so. LAK's and HSE06's values are at r²SCAN's structure, and would differ at their own. No second code has repeated a film. Against the largest principal values at ten nuclei, of interstitial Zn in ZnSe, H in CaF₂, muonium in MgO and the radicals ZnH, GaO and InO, HSE06's median miss was 5%, with eight within 30%, which passes our bars of 15% and three quarters. r²SCAN's was 5%, and LAK's 6%. But the only Ga and In among them, in GaO and InO, were 46 and 68% too small in HSE06, 30 and 44% in r²SCAN, and 10 and 12% in LAK. We found no measured coupling of a vacancy, or in a film. Sites with no such form, which can be most of them, give no value. Two sites that lead to one form count once, and a quantity is over those that have it in all its methods. The methods share their atoms, so they can agree on a difference that is only the sample's scatter."], "members": [{"member": "In:Ga:Zn = 1:1:0, cooled at 10 K/ps", "note": "Over 12 values, with a standard error of about 12. In 5, the form is shallow in r²SCAN, and may ionise in a larger cell. In 2, the form is a separate and much higher structure. In 1, the form lies over another that a wider search found at its site.", "r²SCAN": 41.0, "LAK": 39.0, "HSE06": 35.0}, {"member": "In:Ga:Zn = 1:1:1, cooled at 10 K/ps", "note": "Over 34 values, with a standard error of about 13. In 13, the form lies over another that a wider search found at its site. In 4, the form relaxes to another structure in HSE06. In 24, the form is shallow in r²SCAN, and may ionise in a larger cell. In 5, the form is a separate and much higher structure. In 1, the form relaxes to another structure in HSE06, and ionises.", "r²SCAN": 78.0, "LAK": 72.0, "HSE06": 70.0}, {"member": "In:Ga:Zn = 1:1:2, cooled at 30 K/ps", "note": "Over 22 values, with a standard error of about 11. In 6, the form lies over another that a wider search found at its site. In 11, the form is shallow in r²SCAN, and may ionise in a larger cell. In 4, the form is a separate and much higher structure.", "r²SCAN": 44.0, "LAK": 39.0, "HSE06": 38.0}, {"member": "In:Ga:Zn = 1:1:4, cooled at 10 K/ps", "note": "Over 11 values, with a standard error of about 15. In 6, the form is shallow in r²SCAN, and may ionise in a larger cell. In 2, the form is a separate and much higher structure. In 2, the form lies over another that a wider search found at its site.", "r²SCAN": 77.0, "LAK": 73.0, "HSE06": 69.0}], "agreement": {"margin": 22.0, "all methods": {"on_each_member's_sign": {"agree": 4, "disagree": 0}, "on_each_pair's_order": {"agree": 4, "disagree": 0, "too_close_to_tell": 2}}, "LAK against r²SCAN": {"on_each_member's_sign": {"agree": 4, "disagree": 0}, "on_each_pair's_order": {"agree": 4, "disagree": 0, "too_close_to_tell": 2}, "mean_difference": -4.25, "mean_absolute_difference_as_percent_of_the_mean_size": 7.1, "mean_absolute_difference_in_changes_between_members_as_percent_of_their_mean_size": 9.0}, "HSE06 against r²SCAN": {"on_each_member's_sign": {"agree": 4, "disagree": 0}, "on_each_pair's_order": {"agree": 4, "disagree": 0, "too_close_to_tell": 2}, "mean_difference": -7.0, "mean_absolute_difference_as_percent_of_the_mean_size": 11.7, "mean_absolute_difference_in_changes_between_members_as_percent_of_their_mean_size": 5.6}}}, {"quantity": "the mean over a film of ¹¹⁵In's isotropic coupling at the metal with the most spin at charge 0 (with one electron trapped on metals), in MHz", "methods_and_checks": ["Plane-wave PAW DFT in VASP 6.6.1, with the potentials In_d, Ga_d_GW, Zn, O and H, at 450 eV, in a periodic amorphous cell of about 72 metal atoms, made self-consistent at the one k-point (¼, ¼, ¼). Each run begins with a rough one in PBEsol, which in a charged cell gives a BRMIX warning, as it starts from neutral atoms. Every run is a single point at a structure that r²SCAN relaxed in our DFT code, in a cell that a learned potential had quenched. A defect's structure is a minimum from a search about one site. It needn't be the lowest there, nor its charge the stable one. The cell has one defect for about 100 O, and a uniform background cancels any charge. Its O are matched to the perfect film's by the least movement, which also names any vacant site, and a distance from the defect is from the nearest of that site and its H. r²SCAN and LAK are meta-GGAs, and HSE06 is a screened hybrid. A hyperfine coupling, as ESR or ENDOR sees it, is between the cell's one unpaired electron and a nucleus, with the atoms at rest, scalar relativity and no spin–orbit coupling. It has an isotropic (Fermi contact) part and a dipolar one, and its principal values include both. The core's polarisation is included for O, and left out for the metals. The nuclear g-factors are 5.586 for ¹H, −0.758 for ¹⁷O, 1.231 for ¹¹⁵In, 1.344 for ⁶⁹Ga and 0.350 for ⁶⁷Zn, from PySCF's table. An atom's spin is that within its own sphere, so the atoms' spins add up to less than one, and H's small sphere holds only about 37% of a neutral H atom's. The spread is the share of the atoms over which the spin lies, by the participation ratio of their spins' sizes. The pattern's standard deviation is that in field of all the ESR lines together, resolved splittings included, from the couplings of all the cell's In, Ga and H, taken as those isotopes, over all directions, at a g of 2 and in a much greater field. It isn't one line's width, and where one nucleus gives most of it, ESR may see separate lines. In, Ga and Zn count as bonded to O within 2.65, 2.35 and 2.5 Å, and to H within 2.45, 2.2 and 2.25, and H to O within 1.3. Such a form is almost never the stable one, and many sites have none. Of about 2,100, 99% lay over the mean of the two neighbouring charges in HSE06, and a neutral H atom by 1.7 to 3.2 eV. In eight small radicals in r²SCAN, each element's largest principal values were on average within 3% of those of PySCF with all electrons. In another, whose spin lies in a p orbital of O, r²SCAN's isotropic part there was 50% too large, and HSE06's 4%. At a Zn with spin in its d shell, the core's term that is left out can exceed the isotropic coupling. In six defects' cells in r²SCAN, four k-points moved the largest isotropic coupling by at most 3%, though in three the gap closed, so a larger cell, which wasn't tried, might not hold the electron so. LAK's and HSE06's values are at r²SCAN's structure, and would differ at their own. No second code has repeated a film. Against the largest principal values at ten nuclei, of interstitial Zn in ZnSe, H in CaF₂, muonium in MgO and the radicals ZnH, GaO and InO, HSE06's median miss was 5%, with eight within 30%, which passes our bars of 15% and three quarters. r²SCAN's was 5%, and LAK's 6%. But the only Ga and In among them, in GaO and InO, were 46 and 68% too small in HSE06, 30 and 44% in r²SCAN, and 10 and 12% in LAK. We found no measured coupling of a vacancy, or in a film. Sites with no such form, which can be most of them, give no value. Two sites that lead to one form count once, and a quantity is over those that have it in all its methods. The methods share their atoms, so they can agree on a difference that is only the sample's scatter."], "members": [{"member": "In:Ga:Zn = 1:1:0, cooled at 10 K/ps", "note": "Over 7 values, with a standard error of about 781. In 2, the form is a separate and much higher structure. In 2, the form is shallow in r²SCAN, and may ionise in a larger cell.", "r²SCAN": 5556.0, "LAK": 5775.0, "HSE06": 5852.0}, {"member": "In:Ga:Zn = 1:1:1, cooled at 10 K/ps", "note": "Over 21 values, with a standard error of about 419. In 16, the form is shallow in r²SCAN, and may ionise in a larger cell. In 8, the form lies over another that a wider search found at its site. In 3, the form is a separate and much higher structure. In 3, the form relaxes to another structure in HSE06. In 1, the form relaxes to another structure in HSE06, and ionises.", "r²SCAN": 4369.0, "LAK": 4527.0, "HSE06": 4753.0}, {"member": "In:Ga:Zn = 1:1:2, cooled at 30 K/ps", "note": "Over 12 values, with a standard error of about 427. In 4, the form lies over another that a wider search found at its site. In 7, the form is shallow in r²SCAN, and may ionise in a larger cell.", "r²SCAN": 4103.0, "LAK": 4304.0, "HSE06": 4431.0}, {"member": "In:Ga:Zn = 1:1:4, cooled at 10 K/ps", "note": "Over 4 values, with a standard error of about 1070. In 2, the form is shallow in r²SCAN, and may ionise in a larger cell. In 1, the form is a separate and much higher structure."}]}, {"quantity": "the mean over a film of ⁶⁹Ga's isotropic coupling at the metal with the most spin at charge 0 (with one electron trapped on metals), in MHz", "methods_and_checks": ["Plane-wave PAW DFT in VASP 6.6.1, with the potentials In_d, Ga_d_GW, Zn, O and H, at 450 eV, in a periodic amorphous cell of about 72 metal atoms, made self-consistent at the one k-point (¼, ¼, ¼). Each run begins with a rough one in PBEsol, which in a charged cell gives a BRMIX warning, as it starts from neutral atoms. Every run is a single point at a structure that r²SCAN relaxed in our DFT code, in a cell that a learned potential had quenched. A defect's structure is a minimum from a search about one site. It needn't be the lowest there, nor its charge the stable one. The cell has one defect for about 100 O, and a uniform background cancels any charge. Its O are matched to the perfect film's by the least movement, which also names any vacant site, and a distance from the defect is from the nearest of that site and its H. r²SCAN and LAK are meta-GGAs, and HSE06 is a screened hybrid. A hyperfine coupling, as ESR or ENDOR sees it, is between the cell's one unpaired electron and a nucleus, with the atoms at rest, scalar relativity and no spin–orbit coupling. It has an isotropic (Fermi contact) part and a dipolar one, and its principal values include both. The core's polarisation is included for O, and left out for the metals. The nuclear g-factors are 5.586 for ¹H, −0.758 for ¹⁷O, 1.231 for ¹¹⁵In, 1.344 for ⁶⁹Ga and 0.350 for ⁶⁷Zn, from PySCF's table. An atom's spin is that within its own sphere, so the atoms' spins add up to less than one, and H's small sphere holds only about 37% of a neutral H atom's. The spread is the share of the atoms over which the spin lies, by the participation ratio of their spins' sizes. The pattern's standard deviation is that in field of all the ESR lines together, resolved splittings included, from the couplings of all the cell's In, Ga and H, taken as those isotopes, over all directions, at a g of 2 and in a much greater field. It isn't one line's width, and where one nucleus gives most of it, ESR may see separate lines. In, Ga and Zn count as bonded to O within 2.65, 2.35 and 2.5 Å, and to H within 2.45, 2.2 and 2.25, and H to O within 1.3. Such a form is almost never the stable one, and many sites have none. Of about 2,100, 99% lay over the mean of the two neighbouring charges in HSE06, and a neutral H atom by 1.7 to 3.2 eV. In eight small radicals in r²SCAN, each element's largest principal values were on average within 3% of those of PySCF with all electrons. In another, whose spin lies in a p orbital of O, r²SCAN's isotropic part there was 50% too large, and HSE06's 4%. At a Zn with spin in its d shell, the core's term that is left out can exceed the isotropic coupling. In six defects' cells in r²SCAN, four k-points moved the largest isotropic coupling by at most 3%, though in three the gap closed, so a larger cell, which wasn't tried, might not hold the electron so. LAK's and HSE06's values are at r²SCAN's structure, and would differ at their own. No second code has repeated a film. Against the largest principal values at ten nuclei, of interstitial Zn in ZnSe, H in CaF₂, muonium in MgO and the radicals ZnH, GaO and InO, HSE06's median miss was 5%, with eight within 30%, which passes our bars of 15% and three quarters. r²SCAN's was 5%, and LAK's 6%. But the only Ga and In among them, in GaO and InO, were 46 and 68% too small in HSE06, 30 and 44% in r²SCAN, and 10 and 12% in LAK. We found no measured coupling of a vacancy, or in a film. Sites with no such form, which can be most of them, give no value. Two sites that lead to one form count once, and a quantity is over those that have it in all its methods. The methods share their atoms, so they can agree on a difference that is only the sample's scatter."], "members": [{"member": "In:Ga:Zn = 1:1:0, cooled at 10 K/ps", "note": "Over 5 values, with a standard error of about 378. In 3, the form is shallow in r²SCAN, and may ionise in a larger cell. In 1, the form lies over another that a wider search found at its site.", "r²SCAN": 2360.0, "LAK": 2526.0, "HSE06": 2442.0}, {"member": "In:Ga:Zn = 1:1:1, cooled at 10 K/ps", "note": "Over 9 values, with a standard error of about 281. In 2, the form lies over another that a wider search found at its site. In 1, the form relaxes to another structure in HSE06. In 7, the form is shallow in r²SCAN, and may ionise in a larger cell. In 1, the form is a separate and much higher structure.", "r²SCAN": 2448.0, "LAK": 2609.0, "HSE06": 2558.0}, {"member": "In:Ga:Zn = 1:1:2, cooled at 30 K/ps", "note": "Over 7 values, with a standard error of about 453. In 4, the form is a separate and much higher structure. In 1, the form is shallow in r²SCAN, and may ionise in a larger cell. In 1, the form lies over another that a wider search found at its site."}, {"member": "In:Ga:Zn = 1:1:4, cooled at 10 K/ps", "note": "Over 5 values, with a standard error of about 272. In 1, the form is a separate and much higher structure. In 2, the form lies over another that a wider search found at its site. In 2, the form is shallow in r²SCAN, and may ionise in a larger cell.", "r²SCAN": 1790.0, "LAK": 1894.0, "HSE06": 1879.0}]}]}